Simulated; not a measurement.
{"formula": "MgNi4CoO8", "space_group": "P-1", "property": "infrared spectrum", "method": {"name": "r²SCAN+U (U = 2.4 eV on Ni and 2.3 eV on Co), from the harmonic vibrations at Γ and the Born charges, with those charges from Berry phases, and with the electronic permittivity in HSE06", "program": "dft", "known_error": "In our tests of r²SCAN on 200 measured infrared and Raman lines of 41 crystals, half of the frequencies were within 1.6% and nine in ten within 7%, soft ones worst, but no intensity was compared with a measurement; none of those tests was on a magnet."}, "notes": ["In our tests HSE06's electronic permittivity was 5% below the measured one in MnO, and 7 to 25% below PBEsol+U's in four oxides.", "By symmetry, the optical modes are 12Ag, seen in Raman spectra alone; and 27Au, seen in infrared spectra alone.", "Only a few kinds of bond are examined in naming a mode's motion, so it may also stretch others.", "The lines are at their harmonic, transverse frequencies. Stability away from Γ wasn't calculated. Intensities are areas, averaged over directions and for a mole of the formula as it's written. A relative one has the largest as 100, and is null where symmetry forbids the line. Only the main shares of the kinetic energy are given.", "The remaining notes are on the crystal's structure and ground state.", "In our tests on oxides, the gap in r²SCAN with a U missed measured ones by 0.5 eV on average, and was about as often too wide as too narrow.", "r²SCAN+U can choose the wrong magnetic order, or give one to a crystal that really has none."], "caution": "The crystal's structure or ground state is in some doubt; see the notes after the results.", "structure": {"cell": {"a": 5.733, "b": 5.815, "c": 5.828, "alpha": 89.69, "beta": 119.52, "gamma": 119.59}, "sites": [["Mg", "1a", 0, 0, 0], ["Ni", "1d", 0.5, 0, 0], ["Ni", "1f", 0.5, 0, 0.5], ["Ni", "1g", 0, 0.5, 0.5], ["Ni", "1h", 0.5, 0.5, 0.5], ["Co", "1b", 0, 0, 0.5], ["O", "2i", 0.0009, 0.7749, 0.7273], ["O", "2i", 0.0441, 0.7941, 0.2951], ["O", "2i", 0.4634, 0.2097, 0.7086], ["O", "2i", 0.5011, 0.2276, 0.2726]], "relaxed_in": "r²SCAN+U (U = 2.4 eV on Ni and 2.3 eV on Co)", "starting_structure": "a calculated one from the Materials Project"}, "values": {"infrared_active_lines": 27, "strongest_line_cm-1": 525, "its_intensity_km_per_mol": 1792, "total_intensity_km_per_mol": 7111, "highest_polar_longitudinal_frequency_cm-1": 683, "lines": [{"frequency_cm-1": 151, "symmetry": "Au", "relative_intensity": 0, "raman_active": false, "kinetic_energy": "Ni 86%"}, {"frequency_cm-1": 174, "symmetry": "Au", "relative_intensity": 1, "raman_active": false, "kinetic_energy": "Ni 67%"}, {"frequency_cm-1": 205, "symmetry": "Au", "relative_intensity": 0, "raman_active": false, "kinetic_energy": "Ni 82%"}, {"frequency_cm-1": 214, "symmetry": "Au", "relative_intensity": 0, "raman_active": false, "kinetic_energy": "Ni 74%, Mg 15%"}, {"frequency_cm-1": 217, "symmetry": "Au", "relative_intensity": 1, "raman_active": false, "kinetic_energy": "Ni 78%"}, {"frequency_cm-1": 236, "symmetry": "Au", "relative_intensity": 6, "raman_active": false, "kinetic_energy": "Ni 66%"}, {"frequency_cm-1": 238, "symmetry": "Au", "relative_intensity": 0, "raman_active": false, "kinetic_energy": "Ni 92%"}, {"frequency_cm-1": 256, "symmetry": "Au", "relative_intensity": 2, "raman_active": false, "kinetic_energy": "Ni 69%"}, {"frequency_cm-1": 268, "symmetry": "Au", "relative_intensity": 2, "raman_active": false, "kinetic_energy": "Ni 33%, Co 28%, Mg 20%"}, {"frequency_cm-1": 282, "symmetry": "Au", "relative_intensity": 1, "raman_active": false, "kinetic_energy": "Ni 46%, Mg 43%"}, {"frequency_cm-1": 305, "symmetry": "Au", "relative_intensity": 15, "raman_active": false, "kinetic_energy": "Ni 61%, Mg 17%"}, {"frequency_cm-1": 321, "symmetry": "Au", "relative_intensity": 1, "raman_active": false, "kinetic_energy": "Ni 60%, Co 20%, O 19%"}, {"frequency_cm-1": 362, "symmetry": "Ag", "relative_intensity": null, "raman_active": true, "kinetic_energy": "O 100%", "motion": "stretches Ni–O"}, {"frequency_cm-1": 367, "symmetry": "Au", "relative_intensity": 3, "raman_active": false, "kinetic_energy": "Mg 50%, Ni 28%, O 16%"}, {"frequency_cm-1": 382, "symmetry": "Ag", "relative_intensity": null, "raman_active": true, "kinetic_energy": "O 100%", "motion": "stretches Ni–O"}, {"frequency_cm-1": 383, "symmetry": "Au", "relative_intensity": 31, "raman_active": false, "kinetic_energy": "Mg 36%, Ni 34%, O 19%"}, {"frequency_cm-1": 390, "symmetry": "Ag", "relative_intensity": null, "raman_active": true, "kinetic_energy": "O 100%", "motion": "stretches Ni–O"}, {"frequency_cm-1": 408, "symmetry": "Ag", "relative_intensity": null, "raman_active": true, "kinetic_energy": "O 100%", "motion": "stretches Ni–O"}, {"frequency_cm-1": 430, "symmetry": "Au", "relative_intensity": 7, "raman_active": false, "kinetic_energy": "O 31%, Ni 29%, Co 22%"}, {"frequency_cm-1": 435, "symmetry": "Ag", "relative_intensity": null, "raman_active": true, "kinetic_energy": "O 100%", "motion": "stretches Co–O"}, {"frequency_cm-1": 466, "symmetry": "Au", "relative_intensity": 53, "raman_active": false, "kinetic_energy": "O 73%", "motion": "stretches Ni–O"}, {"frequency_cm-1": 473, "symmetry": "Ag", "relative_intensity": null, "raman_active": true, "kinetic_energy": "O 100%", "motion": "stretches Co–O"}, {"frequency_cm-1": 483, "symmetry": "Ag", "relative_intensity": null, "raman_active": true, "kinetic_energy": "O 100%"}, {"frequency_cm-1": 485, "symmetry": "Au", "relative_intensity": 22, "raman_active": false, "kinetic_energy": "O 89%", "motion": "stretches Ni–O"}, {"frequency_cm-1": 501, "symmetry": "Au", "relative_intensity": 20, "raman_active": false, "kinetic_energy": "O 76%", "motion": "stretches Ni–O"}, {"frequency_cm-1": 504, "symmetry": "Ag", "relative_intensity": null, "raman_active": true, "kinetic_energy": "O 100%"}, {"frequency_cm-1": 518, "symmetry": "Au", "relative_intensity": 0, "raman_active": false, "kinetic_energy": "O 92%", "motion": "stretches Ni–O"}, {"frequency_cm-1": 525, "symmetry": "Au", "relative_intensity": 100, "raman_active": false, "kinetic_energy": "O 70%, Co 19%", "motion": "stretches Co–O and Ni–O"}, {"frequency_cm-1": 532, "symmetry": "Au", "relative_intensity": 38, "raman_active": false, "kinetic_energy": "O 87%", "motion": "stretches Ni–O"}, {"frequency_cm-1": 552, "symmetry": "Au", "relative_intensity": 13, "raman_active": false, "kinetic_energy": "O 88%", "motion": "stretches Ni–O"}, {"frequency_cm-1": 559, "symmetry": "Au", "relative_intensity": 2, "raman_active": false, "kinetic_energy": "O 87%", "motion": "stretches Ni–O"}, {"frequency_cm-1": 570, "symmetry": "Ag", "relative_intensity": null, "raman_active": true, "kinetic_energy": "O 100%"}, {"frequency_cm-1": 580, "symmetry": "Ag", "relative_intensity": null, "raman_active": true, "kinetic_energy": "O 100%", "motion": "stretches Ni–O"}, {"frequency_cm-1": 589, "symmetry": "Au", "relative_intensity": 3, "raman_active": false, "kinetic_energy": "O 76%"}, {"frequency_cm-1": 595, "symmetry": "Ag", "relative_intensity": null, "raman_active": true, "kinetic_energy": "O 100%"}, {"frequency_cm-1": 596, "symmetry": "Au", "relative_intensity": 11, "raman_active": false, "kinetic_energy": "O 66%, Co 25%", "motion": "stretches Co–O"}, {"frequency_cm-1": 602, "symmetry": "Ag", "relative_intensity": null, "raman_active": true, "kinetic_energy": "O 100%", "motion": "stretches Ni–O"}, {"frequency_cm-1": 603, "symmetry": "Au", "relative_intensity": 49, "raman_active": false, "kinetic_energy": "O 57%, Ni 38%", "motion": "stretches Ni–O"}, {"frequency_cm-1": 626, "symmetry": "Au", "relative_intensity": 16, "raman_active": false, "kinetic_energy": "O 62%, Ni 24%"}]}, "ground_state": {"method": "r²SCAN+U", "program": "dft", "energy_above_hull_meV_per_atom": 30, "magnetic_order": "ferrimagnetic"}, "notes_on_the_results": {"notes": ["The Born charges, as means over directions and each element's atoms, are 2.05 for Mg, 2.14 for Ni, 3.06 for Co and −1.71 for O. A line's dipole needn't follow from the mean Born charges, since their principal values run from 1.00 to 3.10 for Mg, from 0.77 to 4.37 for Ni, from 1.18 to 4.98 for Co and from −2.83 to −0.99 for O.", "The remaining notes are on the crystal's structure and ground state.", "Learned potentials relaxed some other structures of this formula and put them higher, and DFT didn't calculate them, so one may still be lower."]}, "run_times": {"this_property": ["r²SCAN+U finite-difference Γ-point phonons with their ground state (14 atoms, 210 k-points, spin-polarised): 22 min on 16 vCPUs (Intel Xeon).", "r²SCAN+U single point with Berry-phase polarisation, 43 runs (14 atoms, 7×7×7 k-mesh, spin-polarised): 25 s to 2.3 min each on 16 vCPUs, summing to 53 min.", "HSE06 single point (14 atoms, 4×4×4 k-mesh, spin-polarised): 17 min on 16 vCPUs (Intel Xeon).", "HSE06 DFPT permittivity and Born charges with their ground state (14 atoms, 4×4×4 k-mesh, further k-points of its own for the field's response, spin-polarised): 11 min on 32 vCPUs (Intel Xeon).", "Together these used 31 vCPU-hours."]}}